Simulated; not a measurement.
{"subject": "MgZnO₂ with In on 12.5% of the Mg sites (2.6×10²¹ cm⁻³)", "series": ["Dopants on 12.5% of the Mg sites of MgZnO₂ (2.6×10²¹ cm⁻³)", "In on Mg in MgZnO₂"], "host": {"name": "MgZnO₂", "space_group": "Pmc2_1", "conventional_vectors_ang": {"a": [-3.265, 0.0, 0.0], "b": [0.0, 5.614, 0.0], "c": [0.0, 0.0, -5.153]}, "about": "Its lattice was relaxed beforehand in our DFT code, with r²SCAN. It's an ordered model of an alloy whose real crystals are usually disordered.", "conduction_edge_at": "Γ", "valence_edge_at": "Γ"}, "cell": {"about": "One neutral dopant in a periodic cell with the undoped lattice, so the dopants form an ordered array, all of them substitutional, with no pairs, clusters or compensating defects. It doesn't show whether so much can be dissolved, or how much of it would be active in a real sample. In particular, one neutral dopant can't form a negative DX centre by taking another's electron.", "formula": "Mg7Zn8O16In", "nearest_dopants_apart_ang": 7.6, "vectors_ang": [[0.0, -5.614, 5.153], [0.0, 5.614, 5.153], [-6.529, 0.0, -5.153]]}, "structure": {"method": "r²SCAN in VASP 6.6.1 (our patched build), on a k-mesh of 4×4×4, shifted off Γ, with our own optimiser. PBEsol first relaxed 6 starts with no symmetry in a cell of 64 atoms: the dopant on its site, with its neighbours moved out or in, with a bond broken in either of two ways, and shaken. r²SCAN then relaxed the lowest few there, each with the symmetry that it nearly had, and the best once more with no symmetry and a bond stretched. The lowest, and up to three others that might be lower at this concentration, were then relaxed in this cell. A form with less symmetry is taken only if it's lower by about 0.03 eV. In r²SCAN, a dopant whose valence differs from the replaced atom's began with a moment, and unless one is given lost it, or was lower without it. A hybrid's own relaxation, which wasn't run, might trap a carrier that this leaves free.", "site": "Mg site, beside 4 O", "point_group": "m", "keeps_the_site's_symmetry": true, "dopant's_move_ang": 0.0, "bonds_ang": ["O 2.086", "O 2.086", "O 2.096", "O 2.111"], "the_replaced_atom's_bonds_ang": ["O 1.957", "O 1.957", "O 1.967", "O 1.973"], "atoms_near_the_dopant_ang": ["In 0.000 0.000 0.000", "O 1.728 0.972 0.651", "O -1.728 0.972 0.651", "O 0.000 -1.985 0.675", "O 0.000 -0.043 -2.111", "O 0.000 -0.048 3.176", "Zn 1.673 0.935 -2.621", "Zn -1.673 0.935 -2.621", "Zn 1.647 0.920 2.653", "Zn -1.647 0.920 2.653", "Mg 0.000 -1.947 -2.635", "Mg 0.000 -1.942 2.646", "Mg -3.284 -0.007 -0.004", "Mg 3.284 -0.007 -0.004", "Zn 1.663 2.838 -0.006", "Zn -1.663 2.838 -0.006", "Zn 1.662 -2.842 -0.006", "Zn -1.662 -2.842 -0.006", "O 0.000 3.737 0.562", "O 3.247 -1.851 0.618", "O -3.247 -1.851 0.618", "O 3.251 -0.044 -1.958", "O -3.251 -0.044 -1.958", "O 1.626 -2.799 -1.985", "O -1.626 -2.799 -1.985", "O 1.655 2.791 -1.981", "O -1.655 2.791 -1.981"]}, "lattice_strain": {"method": "r²SCAN in VASP 6.6.1 (our patched build): the doped cell's stress, less the undoped cell's and corrected for the plane waves' cutoff and the forces left on its atoms, over the host's stiffness. This is the strain that would free the cell, to first order, averaged over the dopant's orientations. It includes the free carriers' own effect. The bands below are at the undoped lattice, and the gap's further change is the undoped host's under this strain, in r²SCAN.", "known_error": "Against measured lattices, for 17 dopants in Si, Ge, diamond, GaAs, GaSb and two oxides, the median error in the strain over the dopants' density was 0.25 Å³, or 9%, with every sign right, which passed our check. In those oxides, Nb's in SrTiO₃ was 1% too large, and Sn's in In₂O₃ 37% too small. It has no layered host.", "mean_linear_strain_percent": 0.957, "by_axis_percent": {"along a": 0.858, "along b": 0.767, "along c": 1.245}, "linear_strain_over_the_dopants'_density_ang3": 3.61, "gap's_further_change_eV": -0.095}, "bands": {"method": "Each method is a self-consistent run in VASP 6.6.1 (our patched build) on the structure above, with a Gaussian smearing of 0.08 eV and no spin–orbit coupling. Our own script unfolds its orbitals by projecting them on the host's Bloch states. A doped cell's band edge is where most of the weight of the host's edge state has gone, so the dopant's own states may lie in the gap beyond it. Where the dopant splits degenerate states, an edge or valley is the mean of those that fold onto one k-point of the cell. Changes are from the same cell with no dopant, and an edge's own shift is against the mean potential at the cores of the host's atoms beyond the dopant's neighbours. A share on an atom is that of the weight within all the atoms' spheres. Carriers count as free where over half of their orbital (or 35%, if that gives a whole number of them) lies on the host's few states nearest the edge, or nearly all on its nearest dozen, and the edge itself holds some. Two filled orbitals that share one such state evenly count as one. The plane waves reach 430 eV, with the PAW files In_d_GW, Mg_GW, O_GW and Zn_GW. The undoped host's Fermi surface for that many carriers comes from fine k-meshes of its primitive cell, in the same method, at 0 K, and gives the rigid bands' values. The unfolded band's shift and slope at one pair of k-points then give the values with the dopant, and those with the same carriers in a uniform background in its place. Those points lie away from the array's Bragg planes, on HSE06's surface for the nearest of 0.5, 1, 2 or 3 carriers in the cell. An ordered array also slows an orbital just by mixing in the host's states that it folds nearby, as a random alloy wouldn't. So the slope is divided by that which the same mixture of up to 14 of the nearest would have in the rigid bands. The Fermi level and the edges keep the array's repulsion between those states, except among nearly level ones, whose mean is taken. The optical mass is ne²/ε₀ωp², with ωp unscreened, so a measured plasma edge lies lower by about √ε∞. It has no enhancement by phonons. None of these functionals has the carriers' dynamical screening, which narrows a real doped crystal's gap, and only the hybrid has part of their exchange. The absorption edge is the lowest vertical transition that the carriers don't block, whether or not it's allowed, with no excitons or band tails. The band that holds no carriers is taken to shift as its edge does. The array folds host states near the conduction edge onto each other, and the dopant's self-consistent potential mixes them. The scattering potential is the root-mean-square matrix element between those that first become nearly level, about 1.88 eV from the edge and 0.96 Å⁻¹ apart, times the cell's volume. Where a second band is nearly level at the same wavevector, the mean includes the element with it too, which may be zero by symmetry. In the Born approximation the rate of scattering between them goes as its square. It isn't a mobility, and says nothing of scattering between other states. It's left out where the dopant mixes them strongly with further levels.", "known_error": "The masses missed our check against measured plasma energies: for 10 pairs of host and dopant, HSE06's median error was 32%, and the meta-GGAs' 19 to 34%. In HSE06, Mo in In₂O₃ got no mass, and counts as a miss. P in Ge was within 1%, Sn in In₂O₃ about 10% too light, C in GaAs 45% too heavy, and Nb in SrTiO₃ 65% too light. Two labs' masses for Al in ZnO themselves differ by a factor of 1.8. The rise of the absorption edge, or of the Fermi level over the valence edge, missed our check: for 10 donors in oxides and GaN, HSE06's was always above the measured one, by a median of 0.24 eV, or 82%, and the meta-GGAs' by 0.23 to 0.29 eV. It had the right order in 39 of the 41 pairs of one lab's samples that differ by over 0.05 eV. The gap's narrowing by carriers missed our check: for Si in β-Ga₂O₃ and Zn in GaAs, HSE06 gave only about 12% of that inferred from measurements, and the meta-GGAs about 5%. In our tests on F in ZnO and Al in Si, a cutoff of 620 eV with finer grids moved the meta-GGAs' change of gap, Fermi level and mass by at most 1%. For Al in 54 atoms of Si, a finer k-mesh moved HSE06's by 3%, 1% and under 1%. The array's shape matters. For 147 dopants in two shapes of cell, scaled to one concentration, r²SCAN's change of gap differed by a median of 0.012 eV (28% of it), and for one in ten by over 0.04 eV, or more than its own size. Between two shapes of cell, for 120 donors and acceptors in r²SCAN, the dopant's effect on the Fermi level differed by a median of 0.006 eV (2% of its depth), and for one in ten by over 0.04 eV (9%). Its effect on the mass differed by under 4% of the mass for nine in ten.", "HSE06, a screened hybrid": {"k_mesh": "3×3×3, through Γ", "spin": "It was run without spin.", "outcome": "Each dopant gives 1 free electron to the host's conduction band, or 2.6×10²¹ cm⁻³.", "undoped_gap_eV": 3.845, "gap_change_eV": -0.677, "conduction_edge": {"shift_eV": -0.761, "weight_kept_percent": 92, "on_the_dopant_percent": 16.0}, "valence_edge": {"shift_eV": -0.084, "weight_kept_percent": 97, "on_the_dopant_percent": 0.6}, "free_electrons": {"with_the_dopant": {"fermi_level_above_the_conduction_edge_eV": 1.491, "fermi_level_above_the_valence_edge_eV": 4.658, "absorption_edge's_rise_eV": 0.834, "optical_mass_in_electron_masses": 0.605, "unscreened_plasma_energy_eV": 2.46}, "undoped_in_a_uniform_background": {"gap_change_eV": -0.304, "fermi_level_above_the_conduction_edge_eV": 1.692, "absorption_edge's_rise_eV": 1.409, "optical_mass_in_electron_masses": 0.547, "unscreened_plasma_energy_eV": 2.58}, "undoped_with_rigid_bands": {"fermi_level_above_the_conduction_edge_eV": 1.589, "absorption_edge's_rise_eV": 1.609, "optical_mass_in_electron_masses": 0.575, "optical_mass_by_axis": {"along a": 0.566, "along b": 0.584, "along c": 0.574}, "unscreened_plasma_energy_eV": 2.52, "states_at_the_fermi_level_per_eV_cm3": 3.3e+21}}, "band_at_the_fermi_surface": {"slope_over_the_undoped_band's": 0.95, "with_only_the_seven_nearest_put_down_to_the_array": 0.93, "with_the_array's_own_slowing": 0.75, "weight_kept_percent": 69, "on_the_dopant_percent": 24.0, "mostly_in_its_shell": "s", "on_the_replaced_atom_when_undoped_percent": 1.1}, "scattering_potential_for_electrons_eV_ang3": 160.0, "notes": ["The dopant's effect on the Fermi level's depth is uncertain. Against the uniform background it's -0.20 eV by the sampled k-points, but -0.16 eV by the two cells' own k-meshes, of a depth of 1.49 eV.", "The mass with the dopant is rough, and may change much with the cell, since the band keeps only 69% of its weight at the sampled k-points."]}, "r²SCAN, a meta-GGA": {"k_mesh": "6×6×6, shifted off Γ", "spin": "It was run without spin.", "outcome": "Each dopant gives 1 free electron to the host's conduction band, or 2.6×10²¹ cm⁻³.", "undoped_gap_eV": 2.657, "gap_change_eV": -0.438, "conduction_edge": {"shift_eV": -0.507, "weight_kept_percent": 93, "on_the_dopant_percent": 17.0}, "valence_edge": {"shift_eV": -0.069, "weight_kept_percent": 96, "on_the_dopant_percent": 0.5}, "free_electrons": {"with_the_dopant": {"fermi_level_above_the_conduction_edge_eV": 1.401, "fermi_level_above_the_valence_edge_eV": 3.619, "absorption_edge's_rise_eV": 0.978, "optical_mass_in_electron_masses": 0.671, "unscreened_plasma_energy_eV": 2.33}, "undoped_in_a_uniform_background": {"gap_change_eV": -0.062, "fermi_level_above_the_conduction_edge_eV": 1.576, "absorption_edge's_rise_eV": 1.53, "optical_mass_in_electron_masses": 0.599, "unscreened_plasma_energy_eV": 2.47}, "undoped_with_rigid_bands": {"fermi_level_above_the_conduction_edge_eV": 1.563, "absorption_edge's_rise_eV": 1.579, "optical_mass_in_electron_masses": 0.601, "optical_mass_by_axis": {"along a": 0.591, "along b": 0.612, "along c": 0.599}, "unscreened_plasma_energy_eV": 2.47, "states_at_the_fermi_level_per_eV_cm3": 3.4e+21}, "rigid_bands'_change_with_spin_orbit_coupling": {"fermi_level's_depth_eV": -0.001, "optical_mass_percent": 0}}, "band_at_the_fermi_surface": {"slope_over_the_undoped_band's": 0.89, "with_only_the_seven_nearest_put_down_to_the_array": 0.87, "with_the_array's_own_slowing": 0.72, "weight_kept_percent": 69, "on_the_dopant_percent": 26.0, "mostly_in_its_shell": "s", "on_the_replaced_atom_when_undoped_percent": 1.0}, "scattering_potential_for_electrons_eV_ang3": 140.0, "notes": ["The dopant's effect on the Fermi level's depth is uncertain, as another method's note shows.", "The mass with the dopant is rough, and may change much with the cell, since the band keeps only 69% of its weight at the sampled k-points."]}, "TASK, a meta-GGA made for band gaps": {"k_mesh": "6×6×6, shifted off Γ", "spin": "It was run without spin.", "outcome": "Each dopant gives 1 free electron to the host's conduction band, or 2.6×10²¹ cm⁻³.", "undoped_gap_eV": 3.776, "gap_change_eV": -0.674, "conduction_edge": {"shift_eV": -0.734, "weight_kept_percent": 89, "on_the_dopant_percent": 17.0, "split_between": [{"shift_eV": -0.734, "weight_percent": 89}, {"shift_eV": 2.455, "weight_percent": 9}]}, "valence_edge": {"shift_eV": -0.059, "weight_kept_percent": 96, "on_the_dopant_percent": 0.6}, "free_electrons": {"with_the_dopant": {"fermi_level_above_the_conduction_edge_eV": 1.242, "fermi_level_above_the_valence_edge_eV": 4.344, "absorption_edge's_rise_eV": 0.582, "optical_mass_in_electron_masses": 0.695, "unscreened_plasma_energy_eV": 2.29}, "undoped_in_a_uniform_background": {"gap_change_eV": -0.184, "fermi_level_above_the_conduction_edge_eV": 1.511, "absorption_edge's_rise_eV": 1.34, "optical_mass_in_electron_masses": 0.593, "unscreened_plasma_energy_eV": 2.48}, "undoped_with_rigid_bands": {"fermi_level_above_the_conduction_edge_eV": 1.484, "absorption_edge's_rise_eV": 1.498, "optical_mass_in_electron_masses": 0.599, "optical_mass_by_axis": {"along a": 0.585, "along b": 0.621, "along c": 0.593}, "unscreened_plasma_energy_eV": 2.47, "states_at_the_fermi_level_per_eV_cm3": 3.4e+21}}, "band_at_the_fermi_surface": {"slope_over_the_undoped_band's": 0.86, "with_only_the_seven_nearest_put_down_to_the_array": 0.84, "with_the_array's_own_slowing": 0.62, "weight_kept_percent": 60, "on_the_dopant_percent": 26.0, "mostly_in_its_shell": "s", "on_the_replaced_atom_when_undoped_percent": 0.8}, "notes": ["The dopant's effect on the Fermi level's depth is uncertain, as another method's note shows.", "The mass with the dopant is rough, and may change much with the cell, since the band keeps only 60% of its weight at the sampled k-points."]}, "LAK, a meta-GGA made for gaps and bonding": {"k_mesh": "6×6×6, shifted off Γ", "spin": "It was run without spin.", "outcome": "Each dopant gives 1 free electron to the host's conduction band, or 2.6×10²¹ cm⁻³.", "undoped_gap_eV": 2.852, "gap_change_eV": -0.413, "conduction_edge": {"shift_eV": -0.484, "weight_kept_percent": 93, "on_the_dopant_percent": 17.0}, "valence_edge": {"shift_eV": -0.071, "weight_kept_percent": 97, "on_the_dopant_percent": 0.5}, "free_electrons": {"with_the_dopant": {"fermi_level_above_the_conduction_edge_eV": 1.389, "fermi_level_above_the_valence_edge_eV": 3.829, "absorption_edge's_rise_eV": 0.989, "optical_mass_in_electron_masses": 0.663, "unscreened_plasma_energy_eV": 2.35}, "undoped_in_a_uniform_background": {"gap_change_eV": -0.029, "fermi_level_above_the_conduction_edge_eV": 1.561, "absorption_edge's_rise_eV": 1.545, "optical_mass_in_electron_masses": 0.595, "unscreened_plasma_energy_eV": 2.48}, "undoped_with_rigid_bands": {"fermi_level_above_the_conduction_edge_eV": 1.553, "absorption_edge's_rise_eV": 1.566, "optical_mass_in_electron_masses": 0.596, "optical_mass_by_axis": {"along a": 0.587, "along b": 0.606, "along c": 0.595}, "unscreened_plasma_energy_eV": 2.47, "states_at_the_fermi_level_per_eV_cm3": 3.4e+21}}, "band_at_the_fermi_surface": {"slope_over_the_undoped_band's": 0.9, "with_only_the_seven_nearest_put_down_to_the_array": 0.88, "with_the_array's_own_slowing": 0.72, "weight_kept_percent": 70, "on_the_dopant_percent": 26.0, "mostly_in_its_shell": "s", "on_the_replaced_atom_when_undoped_percent": 1.1}, "scattering_potential_for_electrons_eV_ang3": 140.0, "notes": ["The dopant's effect on the Fermi level's depth is uncertain, as another method's note shows."]}, "agreement": "The methods agree on the number of free carriers. At the undoped lattice the gap narrows in HSE06, r²SCAN, TASK and LAK. Against the rigid bands', the optical mass changes by no more than 8% in HSE06, and rises in r²SCAN, TASK and LAK. That difference may be due to the correction for the array, rather than to the functionals."}, "run_times": ["PBEsol relaxation of a doped cell in VASP, 6 runs (64 atoms): 209 to 398 s each on 8 vCPUs (AMD EPYC).", "r²SCAN relaxation of a doped cell in VASP, 2 runs (64 atoms): 1,413 to 2,429 s each on 32 vCPUs (AMD EPYC).", "r²SCAN relaxation of a doped cell in VASP (32 atoms): 1,276 s on 16 vCPUs (Intel Xeon).", "r²SCAN bands of the doped cell in VASP (32 atoms): 460 s on 32 vCPUs (Intel Xeon).", "r²SCAN stress of the doped cell in VASP (32 atoms): 747 s on 32 vCPUs (AMD EPYC).", "r²SCAN stress of the undoped cell in VASP (32 atoms): 444 s on 32 vCPUs (AMD EPYC).", "r²SCAN bands of the undoped cell in VASP (32 atoms): 404 s on 32 vCPUs (AMD EPYC).", "r²SCAN bands of the undoped cell with carriers in a uniform background in VASP (32 atoms): 374 s on 32 vCPUs (Intel Xeon).", "TASK bands of the doped cell in VASP (32 atoms): 543 s on 32 vCPUs (AMD EPYC).", "TASK bands of the undoped cell in VASP (32 atoms): 360 s on 32 vCPUs (AMD EPYC).", "TASK bands of the undoped cell with carriers in a uniform background in VASP (32 atoms): 343 s on 32 vCPUs (AMD EPYC).", "LAK bands of the doped cell in VASP (32 atoms): 510 s on 32 vCPUs (Intel Xeon).", "LAK bands of the undoped cell in VASP (32 atoms): 574 s on 32 vCPUs (Intel Xeon).", "LAK bands of the undoped cell with carriers in a uniform background in VASP (32 atoms): 384 s on 32 vCPUs (AMD EPYC).", "HSE06 bands of the doped cell in VASP (32 atoms): 3,949 s on 32 vCPUs (AMD EPYC).", "HSE06 bands of the undoped cell in VASP (32 atoms): 1,768 s on 32 vCPUs (Intel Xeon).", "HSE06 bands of the undoped cell with carriers in a uniform background in VASP (32 atoms): 2,366 s on 32 vCPUs (AMD EPYC)."]}